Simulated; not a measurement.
{"formula": "MgAu4Al3", "space_group": "I4/mmm", "property": "Mössbauer parameters", "of": {"nucleus": "197Au"}, "method": {"name": "r²SCAN", "program": "dft", "known_error": "Those of linear gold(I) were 11 to 38% too small, and those of square-planar gold(III) up to 1.9 mm/s off, most of all where the measured one is near zero."}, "notes": ["Spin–orbit coupling is left out, which can move the gradients at and beside Au. In our tests it moved some heavy elements' by next to nothing, and Bi's in Bi₂Se₃ by over half.", "Where the asymmetry is near 1, the signs and Vzz's axis say little.", "The line was fitted to shifts from −1.47 to +2.45 mm/s, so one outside that range may be further off."], "values": {"sites": {"Au": {"isomer_shift_mm_per_s": null, "quadrupole_splitting_mm_per_s": -0.27, "Vzz_1e21_V_per_m2": -2.24, "asymmetry": 0.91, "Vzz_axis": "at right angles to c"}}}, "structure": {"cell": {"a": 4.466, "c": 13.126}, "sites": [["Mg", "2a", 0, 0, 0], ["Au", "8g", 0, 0.5, 0.1294], ["Al", "2b", 0, 0, 0.5], ["Al", "4e", 0, 0, 0.2506]], "relaxed_in": "r²SCAN", "starting_structure": "a calculated one from the Alexandria database"}, "ground_state": {"method": "r²SCAN", "program": "dft", "energy_above_hull_meV_per_atom": 102, "magnetic_order": "none"}, "notes_on_the_results": {"notes": ["The parameters are for atoms at rest. Velocities are for the γ ray of 77.3 keV. The splitting has the sign of eQVzz, for the ground level's tabulated quadrupole moment Q of +547 mb (Stone, IAEA, INDC(NDS)-0833, 2021).", "At Au the isomer shift comes out as +3.68 mm/s.", "At Au, a coarser mesh of k-points changes the quadrupole splitting by 0.02 mm/s.", "By Löwdin's projections in the DFT code, Au's d orbitals hold 9.65 electrons, and dxy + dx²−y² − (dxz + dyz)/2 − dz² is +0.03, with z along the axis of Vzz. These counts move charge from anions to cations, so they compare only between sites with like neighbours, and to about 0.03 electron. A positive imbalance makes Vzz more positive, but uneven p orbitals, which aren't counted, often outweigh it.", "The isomer shift is against a source in Pt, from the density at the nucleus by a straight line that is fitted to the measured shifts of 12 sites. It misses those by nearly a fifth of their range, so the shift isn't given as a value."]}, "run_times": {"this_property": ["r²SCAN single point with electric field gradients (8 atoms, 3,087 k-points): 59 s on 4 vCPUs (Intel Xeon).", "r²SCAN single point with electric field gradients on a coarser k-mesh as a check (8 atoms, 1,600 k-points): 73 s on 4 vCPUs (Intel Xeon).", "r²SCAN single point (8 atoms, 800 k-points): 19 s on 4 vCPUs (Intel Xeon).", "Together these used 10 vCPU-minutes."]}}